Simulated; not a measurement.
{"formula": "Ba2ZrSe2S2", "space_group": "I4/mmm", "property": "Seebeck coefficient against doping and temperature", "of": {"carriers": "electrons"}, "method": {"name": "Boltzmann equation at a constant relaxation time, on r²SCAN's bands with spin–orbit coupling and without rVV10", "program": "The DFT code and BoltzTraP2 26.3.1", "known_error": "In our tests on 18 doped crystals with gaps under 1 eV in r²SCAN, it missed 76 measured coefficients by 24 μV/K in the median, and nine in ten by under 100. Our checks add no k-points between the lines that a note describes, so a value can occasionally be off by several times what they show, above all where many bands cross near an edge, as in a supercell."}, "notes": ["The undoped values hang on the gap, and the coefficient above all on the assumption that electrons and holes have the same relaxation time. At 300 K they hold only for a perfect crystal, since a real one's defects can outnumber so few carriers.", "Each mass is that of one parabolic band with as many electrons and the same conductivity or Seebeck coefficient. Those are of the electrons alone, and count the undoped crystal's own among them.", "While one sign of carrier conducts, the coefficient depends on how the relaxation time changes with energy, and not on its length. The second set of values has scattering in proportion to the density of states, which in doped crystals missed measurements by more, nearly always falling short, and sometimes had the wrong sign.", "The highest power factor is sought among the dopings of 10¹⁷ to 10²¹ per cm³ that give the coefficient the carriers' own sign, and leave the Fermi level within 0.5 eV of the gap.", "Doping only moves the Fermi level in the static crystal's bands, which is crude at 10²¹ per cm³. Phonon drag and polarons are left out, and whether the crystal can be so doped or so heated isn't calculated."], "caution": "Some of these results are doubtful; see the notes after them.", "structure": {"cell": {"a": 4.973, "c": 16.377}, "sites": [["Ba", "4e", 0, 0, 0.3614], ["Zr", "2a", 0, 0, 0], ["Se", "4e", 0, 0, 0.1654], ["S", "4c", 0, 0.5, 0]], "relaxed_in": "r²SCAN+rVV10", "starting_structure": "a calculated one, made by putting other elements into a structure from the Materials Project or the Crystallography Open Database and relaxing it with the learned potential PET-OMat"}, "values": {"net_doping_per_cm3": [1e+18, 1e+19, 1e+20, 1e+21], "seebeck_coefficient_microvolt_per_K": {"300 K": [-449, -251, -69, null], "600 K": [-499, -312, -119, null], "900 K": [-300, -329, -152, null]}, "seebeck_coefficient_with_scattering_by_density_of_states_microvolt_per_K": {"300 K": [-444, -246, -63, null], "600 K": [-498, -303, -109, null], "900 K": [-413, -329, -140, null]}, "seebeck_coefficient_by_axis_microvolt_per_K": {"a": {"300 K": [-449, -251, -69, null], "600 K": [-504, -312, -119, null], "900 K": [-370, -336, -152, null]}, "c": {"300 K": [-355, -155, 30, null], "600 K": [979, 537, null, null], "900 K": [662, 768, 540, null]}}, "conductivity_over_relaxation_time_1e18_per_ohm_m_s": {"300 K": [0.094, 0.94, 8.8, null], "600 K": [0.092, 0.89, 8.5, null], "900 K": [0.31, 0.91, 8.1, null]}, "conductivity_over_relaxation_time_by_axis_1e18_per_ohm_m_s": {"a": {"300 K": [0.14, 1.4, 13, null], "600 K": [0.14, 1.3, 13, null], "900 K": [0.43, 1.4, 12, null]}, "c": {"300 K": [2e-05, 0.00016, 0.00034, null], "600 K": [0.00096, 0.00017, 0.00029, null], "900 K": [0.063, 0.018, 0.0015, null]}}, "undoped_seebeck_coefficient_microvolt_per_K": {"300 K": -534, "600 K": -331, "900 K": -259}, "undoped_seebeck_coefficient_with_scattering_by_density_of_states_microvolt_per_K": {"300 K": -678, "600 K": -561, "900 K": -419}, "undoped_seebeck_coefficient_by_axis_microvolt_per_K": {"a": {"300 K": -952, "600 K": -503, "900 K": -354}, "c": {"300 K": 1317, "600 K": 824, "900 K": 646}}, "undoped_conductivity_over_relaxation_time_1e18_per_ohm_m_s": {"300 K": 1e-05, "600 K": 0.017, "900 K": 0.27}, "undoped_conductivity_over_relaxation_time_by_axis_1e18_per_ohm_m_s": {"a": {"300 K": 1.2e-05, "600 K": 0.022, "900 K": 0.36}, "c": {"300 K": 5.6e-06, "600 K": 0.0066, "900 K": 0.076}}, "undoped_carriers_of_each_sign_per_cm3": {"300 K": 77000000000000.0, "600 K": 1.5e+17, "900 K": 2.6e+18}, "fermi_level_above_the_conduction_band_bottom_eV": {"300 K": [-0.08, -0.02, 0.1, null], "600 K": [-0.2, -0.08, 0.09, null], "900 K": [-0.25, -0.15, 0.07, null]}, "conductivity_mass_in_electron_masses": {"300 K": [0.3, 0.3, 0.32, null], "600 K": [0.31, 0.32, 0.33, null], "900 K": [0.33, 0.33, 0.35, null]}, "seebeck_mass_in_electron_masses": {"300 K": [0.71, 0.69, 0.51, null], "600 K": [0.57, 0.56, 0.48, null], "900 K": [0.5, 0.5, 0.45, null]}, "highest_power_factor_over_relaxation_time_1e10_W_per_m_K2_s": {"300 K": 7.0, "600 K": 13, "900 K": 19}, "doping_at_that_power_factor_per_cm3": {"300 K": 3e+19, "600 K": 5e+19, "900 K": 8e+19}, "seebeck_coefficient_at_that_power_factor_microvolt_per_K": {"300 K": -170, "600 K": -171, "900 K": -171}, "gap_of_these_bands_eV": 0.65}, "ground_state": {"method": "r²SCAN+rVV10", "program": "dft", "energy_above_hull_meV_per_atom": 0, "magnetic_order": "none"}, "notes_on_the_results": {"notes": ["The undoped crystal's own electrons and holes change the coefficient by 10 μV/K or more up to 10¹⁸ per cm³ at 600 K and up to 10¹⁹ at 900 K, and the second set's often at heavier doping and lower temperature too. Those values hang on the gap, and on giving electrons and holes the same relaxation time. r²SCAN usually makes a gap too narrow. HSE06 gives these bands a gap of 1.03 eV.", "The bands have a gap of 0.65 eV, against a gap of 0.74 eV without spin–orbit coupling.", "Within 0.3 eV of their bottom, the conduction bands have minima at Γ (one valley).", "The sums count the calculated bands' states within 1.2 eV of the band edges, with BoltzTraP2's limit on the Fermi function's argument (fd._FD_XMAX) set to 60. For the second set, our script finds the mean squared velocity at each energy in bins of 0.005 meV, on up to eight randomly shifted k-meshes.", "BoltzTraP2 interpolated the bands from 329 k-points that symmetry leaves distinct, and misses further points near the edges by about 1 meV. The crystal's lattice planes lie up to 8.2 Å apart, so each k-point near a band edge was put on a line of 12 across the zone, at right angles to those planes. As a check, the sums were repeated with lines of half as many, and with a Fourier series that is smoother from one line to the next, each time with other random shifts. That changes the given tables of Seebeck coefficients and conductivities by 5% or less, with a coefficient's size taken as at least 86 μV/K and at most 500. Any that it changes by over 5%, or doesn't give, is null, as is an axis's coefficient wherever its conductivity is. So is any mass or power factor that rests on one, or itself changes by over 10%, or whose best doping isn't settled.", "A Seebeck coefficient is also null where the Fermi level would lie over 0.5 eV beyond the gap, which wasn't calculated.", "The values without an axis are for grains of all orientations side by side. It can conduct under 5% as well along c as it does at best, so the coefficient there is of little use, and a few carriers of the other sign can set it.", "The remaining notes are on the crystal's structure and ground state.", "At its size, the gap in r²SCAN+rVV10 is typically 20 to 40% too narrow, by our tests, and can be under half the real one."]}, "run_times": {"this_property": ["r²SCAN single point, 2 runs (7 atoms): 5 s (75 k-points) and 6 s (243 k-points) on 4 vCPUs (AMD EPYC).", "r²SCAN single point with band energies, 2 runs (7 atoms, 147 k-points): 5 s (bands at 7 k-points) and 9 s (bands at 65 k-points) on 4 vCPUs (AMD EPYC).", "r²SCAN+SOC single point with band energies, 3 runs (7 atoms, 100 k-points): from 10 s (bands at 30 k-points) to 17 s (bands at 104 k-points) on 16 vCPUs (AMD EPYC), summing to 40 s.", "r²SCAN+SOC single point with band energies (7 atoms, 100 k-points, bands at 177 k-points): 5.1 min on 4 vCPUs (Intel Xeon).", "BoltzTraP2, band interpolation and Boltzmann transport, 3 runs (7 atoms, 8 bands): from 8 s (329 irreducible k-points) to 13 s (209 irreducible k-points) on 4 vCPUs (AMD EPYC), summing to 29 s.", "BoltzTraP2, band interpolation and search for valleys (7 atoms, 8 bands, 158 irreducible k-points): 2 s on 4 vCPUs (AMD EPYC).", "Together these used 35 vCPU-minutes."]}}